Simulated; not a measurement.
{"formula": "CuP10", "space_group": "P-1", "property": "point defect", "of": {"defect": "Si on P's site", "site": ["P", "2i", 0.5002, 0.6278, 0.2487]}, "method": {"name": "DD-RSH-CAM supercell at one k-point, with the atoms held where r²SCAN+rVV10 left them after a search in PBEsol, and corrected for its size", "program": "VASP 6.6.1, with our DFT code for the band gap and the permittivities, and pydefect 0.10.1 for the correction", "known_error": "Four deep acceptors' levels were 0.4 to 1.2 eV deeper than measured."}, "notes": ["Only the nearest neighbours are listed, so longer bonds may be left out.", "The remaining notes are on the crystal's structure and ground state.", "The gap in r²SCAN+rVV10 is typically 20 to 30% too narrow, by our tests."], "caution": "Some of these results are doubtful; see the notes after them.", "values": {"host_band_gap_eV": 1.73, "stable_charges": [0, -1], "transition_levels": [{"charges": "0/-1", "above_valence_band_eV": null, "below_conduction_band_eV": null}]}, "structure": {"cell": {"a": 7.114, "b": 11.495, "c": 11.83, "alpha": 68.08, "beta": 83.5, "gamma": 84.02}, "sites": [["Cu", "2i", 0.2294, 0.1176, 0.468], ["Cu", "2i", 0.2262, 0.823, 0.7524], ["P", "2i", 0.0542, 0.3203, 0.9201], ["P", "2i", 0.0547, 0.5482, 0.6916], ["P", "2i", 0.0619, 0.8305, 0.462], ["P", "2i", 0.0672, 0.1018, 0.2005], ["P", "2i", 0.1626, 0.8968, 0.2638], ["P", "2i", 0.1672, 0.6307, 0.5004], ["P", "2i", 0.1725, 0.1276, 0.0086], ["P", "2i", 0.1848, 0.355, 0.7338], ["P", "2i", 0.2258, 0.4393, 0.9776], ["P", "2i", 0.2491, 0.2044, 0.259], ["P", "2i", 0.2504, 0.9054, 0.5453], ["P", "2i", 0.239, 0.6117, 0.795], ["P", "2i", 0.4796, 0.4271, 0.2918], ["P", "2i", 0.4892, 0.6497, 0.0567], ["P", "2i", 0.4766, 0.9063, 0.2677], ["P", "2i", 0.4881, 0.1594, 0.5327], ["P", "2i", 0.4794, 0.6381, 0.5127], ["P", "2i", 0.4849, 0.1471, 0.0131], ["P", "2i", 0.4925, 0.8862, 0.7923], ["P", "2i", 0.5002, 0.6278, 0.2487]], "relaxed_in": "r²SCAN+rVV10", "starting_structure": "a calculated one from the Materials Project"}, "ground_state": {"method": "r²SCAN+rVV10", "program": "our DFT code", "energy_above_hull_meV_per_atom": 0, "magnetic_order": "none"}, "notes_on_the_results": {"notes": ["Charges from +1 to −1 were calculated, in a supercell of 88 atoms whose images lie 12.9 Å apart. There, at one mean-value k-point, away from Γ, VASP relaxed ten defect structures with PBEsol, and then, with r²SCAN+rVV10, the best at each charge that the defect held. A relaxation stops, often at its first step in the second functional, once it is predicted to gain under 4 meV more in the first or 8 meV in the second, and that gain is counted. One that runs out of steps may have up to 50 meV left. The size correction (after Kumagai and Oba) uses a static permittivity of 7.8 to 12.4 by axis. Of three sites it is on the one that is lowest at a charge of −1, by 0.23 and 0.59 eV in PBEsol. Its other charges were started only there, and on another site its levels may differ. Of the 20 sites that P has, only three were calculated.", "VASP then ran DD-RSH-CAM on two of the defect's structures and on the perfect cell, with the atoms held. Those are the states that were stable in r²SCAN or might become so, and the hybrid hasn't tested any other charge. The valence-band top is the perfect cell's highest level, moved by r²SCAN's step from its k-point to the true top, and the gap of 1.7 eV is DD-RSH-CAM's by our DFT code. DD-RSH-CAM's share of exact exchange falls from 100% at short range to 11% at long range, which is the inverse of the crystal's electronic permittivity, and is half way between at 0.4 Å. In our tests DD-RSH-CAM gives Cu₂O its measured gap, but makes those of CuCl, CuBr and CuI 0.5 to 0.8 eV too wide.", "A carrier is widely spread in the hybrid. In so small a cell its exchange with itself and the size correction then make its level too deep, so that isn't settled. In our tests such acceptors came out 0.15 to 0.35 eV deeper than measured.", "As the Fermi level rises through the gap, the defect's charge goes from 0 to −1. (0/−1) isn't settled, and came out 0.76 eV above the valence-band top and 0.97 eV below the conduction-band bottom. No positive state was found to be stable in the gap.", "Counting from the valence-band top, the study from r²SCAN+rVV10's energies, in HSE06's gap of 1.7 eV, has (0/−1) at 0.43 eV. That puts (0/−1) 1.24 eV below HSE06's conduction-band bottom.", "At a charge of −1, it has 3 P at 2.27 to 2.37 Å, where P had 3 P at 2.19 to 2.31 Å, and lies 0.3 Å off the site. At a charge of 0, with one unpaired electron and 35% of the atoms' spin on one Si and one P, it has 4 P at 2.29 to 2.74 Å, where P had 3 P at 2.19 to 2.31 Å, and lies 0.4 Å off the site.", "At a charge of 0 a carrier has a wide orbital, which in so small a cell gains up to 0.16 eV too much by exchange with itself, so it may be bound that much less."]}, "run_times": {"this_property": ["Our DFT code, r²SCAN DFPT permittivity and Born charges with their ground state (44 atoms, 36 k-points, further k-points of its own for the field's response): 4.6 min on 16 vCPUs (AMD EPYC).", "Our DFT code, RPA@r²SCAN dielectric matrix at one q-point with its ground state (44 atoms, 2 k-points, 3,711 empty bands, 100 eV screening cutoff): 7.2 min on 16 vCPUs (AMD EPYC).", "Our DFT code, DD-RSH-CAM single point (44 atoms, 8 k-points): 5.5 min on 32 vCPUs (AMD EPYC).", "Our DFT code, DD-RSH-CAM's screened stand-in single point with band energies (44 atoms, 8 k-points, bands at 5 k-points): 8.7 min on 32 vCPUs (Intel Xeon).", "Our DFT code, r²SCAN single point, 2 runs (44 atoms): 15 s (12 k-points) and 27 s (54 k-points) on 16 vCPUs (AMD EPYC).", "Our DFT code, r²SCAN single point with band energies, 3 runs (44 atoms, 12 k-points): from 28 s (bands at 45 k-points) to 51 s (bands at 84 k-points) on 16 vCPUs (AMD EPYC), summing to 1.9 min.", "Our DFT code, HSE06 single point with band energies (44 atoms, 8 k-points, bands at 5 k-points): 7.0 min on 32 vCPUs (AMD EPYC).", "Our DFT code, r²SCAN single point with band energies (44 atoms, 24 k-points, bands at 4 k-points): 15 s on 16 vCPUs (AMD EPYC).", "Our DFT code, r²SCAN DFPT Γ-point phonons, permittivity and Born charges with their ground state (44 atoms, 36 k-points, further k-points of its own for the field's response): 10 min on 16 vCPUs (AMD EPYC).", "pydefect, finite-size charge corrections, 10 runs: 2 to 3 s each on 4 vCPUs (AMD EPYC), summing to 24 s.", "Its runs, timed or not, include those on the perfect crystal, and the semilocal search for the defect's structures."]}}